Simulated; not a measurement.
{"formula": "Na2Fe2OSe2", "space_group": "I4/mmm", "property": "refractive index and optical absorption", "method": {"name": "r²SCAN by independent particles, moved to HSE06's gap, without excitons, local fields, phonons or spin–orbit coupling", "program": "dft", "known_error": "We have no test on magnets, and in our tests on 54 other crystals with direct gaps over 1.2 eV, it missed the refractive index measured below the gap by 3% on average."}, "notes": ["HSE06 can hold up moments and open a false gap in a compound that is really a metal, as many with one d electron or a mixed valence are.", "The onsets share the error of HSE06's gap. In our tests on 44 magnetic insulators of 3d metals, HSE06 missed the measured gap, mostly an edge of absorption, by 0.7 eV on average, and was usually too wide.", "The remaining notes are on the crystal's structure and ground state.", "r²SCAN can choose the wrong magnetic order, or give one to a crystal that really has none.", "r²SCAN puts the magnetic metals Cr, Fe and Co too low in energy beside many of their compounds, so this crystal's energy above the hull may be too high."], "caution": "Some of these results are doubtful; see the notes after them.", "structure": {"cell": {"a": 4.082, "c": 14.649}, "sites": [["Na", "4e", 0, 0, 0.1717], ["Fe", "4c", 0, 0.5, 0], ["O", "2a", 0, 0, 0], ["Se", "4e", 0, 0, 0.376]], "relaxed_in": "r²SCAN", "starting_structure": "a calculated one from the Open Quantum Materials Database"}, "values": {"refractive_index_at_long_wavelengths": 2.25, "electronic_permittivity": 5.06, "refractive_index_at_589_nm": 2.36, "refractive_index_at_589_nm_by_polarisation": {"across c": 2.41, "along c": 2.26}, "birefringence_at_long_wavelengths": 0.105, "birefringence_at_589_nm": 0.149, "abbe_number": 14, "onset_of_direct_absorption_at_1_per_μm_eV": 3.09, "onset_above_band_gap_eV": 0.48, "onset_of_direct_absorption_at_10_per_μm_eV": 3.18, "direct_absorption_at_589_nm_per_μm": 0, "efficiency_of_an_ideal_solar_cell_0.5_μm_thick_by_direct_absorption_percent": 3.2}, "ground_state": {"method": "r²SCAN", "program": "dft", "energy_above_hull_meV_per_atom": 59, "magnetic_order": "antiferromagnetic"}, "notes_on_the_results": {"notes": ["Every transition is moved up by 2.29 eV, which makes the least direct gap 2.85 eV, as in HSE06. The band gap in HSE06 is 2.61 eV, and without phonons nothing is absorbed between the two.", "The transition across r²SCAN's least direct gap is forbidden or nearly so: its Kane energy 2|p|²/m is under 0.01 eV. The first transition at that point whose mean Kane energy is 1 eV or more lies 2.73 eV higher.", "The polarisations' onsets lie close together: their spread, from where one reaches 1 per μm to where all do, is 0.06 eV.", "Up to 10 eV, the mean ε₂, smoothed, has 5 peaks, of which the lowest in energy and the most prominent are 1.4 at 3.2 eV, 3.8 at 4.4 eV, 5.4 at 5.8 eV and 6.7 at 8.0 eV.", "Sunlight (AM1.5G) offers 4.9 mA/cm² above the band gap of 2.61 eV, of which a film 500 nm thick on a mirror, with no reflection at its front, absorbs 1.5 by direct transitions. With only the radiative loss of a perfect absorber with that gap, a film's efficiency would be 3.2%. That is as uncertain as the absorption near the edge.", "The shift exceeds the gap that it corrects, so the strength of the absorption near the edge is uncertain. Where that absorption is strong, the index is uncertain too, even at long wavelengths. In a magnet one shift for all transitions is crude, and those within an ion's own shell, which colour many such crystals, are missing.", "The order of its spins splits polarisations that the given structure makes alike, so the spread of the onsets is unsure, and the birefringence may owe something to that order.", "The remaining notes are on the crystal's structure and ground state.", "Without a U, the gap in r²SCAN of a compound with moments on an open d shell can be several times too narrow."]}, "run_times": {"this_property": ["HSE06 single point with band energies (28 atoms, 18 k-points, bands at 5 k-points, spin-polarised): 1.7 min on 32 vCPUs (AMD EPYC).", "r²SCAN single point with independent-particle optics, 2 runs (28 atoms, 128 k-points, spin-polarised): 78 s (1 k-point for the optics, 78 empty bands) and 74 min (138 empty bands) on 16 vCPUs (AMD EPYC).", "Together these used 21 vCPU-hours."]}}